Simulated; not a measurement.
{"formula": "Li2CrF6", "space_group": "P2_1/c", "property": "lattice thermal conductivity", "of": {"temperature_K": 600}, "method": {"name": "the phonons' Boltzmann equation with three-phonon, four-phonon and isotope scattering but none by spins, and wave-like tunnelling between branches, on forces from r²SCAN+U", "program": "The DFT code, phono3py 4.13 and FourPhonon 1.3, with our own scripts for the force constants", "known_error": "In our tests near 300 K, some in PBEsol, crystals that were too anharmonic for this method or had imaginary modes came out at 0.3 to 4 times the measured value."}, "notes": ["The crystal is taken as perfectly ordered, and any mixing of its elements on one kind of site, as in a solid solution, would usually lower the conductivity, and greatly if their masses differ widely.", "The forces are those of the ferromagnetic state that was calculated, at 0 K. Heat that the spins carry is left out, and so is their scattering of phonons. That scattering would lower the lattice's part, above all where the spins are disordered. In our test at 300 K, MnF₂, MnO and MnTe, and NiO and Fe₂O₃ with a U, came out at 0.7 to 1.4 times their measured conductivities, but Cr₂O₃ at 3.4 times.", "An element's sites are numbered in the order in which the structure lists them.", "Wavevectors q are in the reciprocal axes of the conventional cell.", "The remaining notes are on the crystal's structure and ground state.", "In our tests on five chlorides and bromides, the gap in r²SCAN with a U was up to 1.5 eV too narrow. We have tested no fluoride, whose gap may be several eV too narrow.", "r²SCAN+U can choose the wrong magnetic order, or give one to a crystal that really has none."], "caution": "Some of these results are doubtful; see the notes after them.", "values": {"conductivity_W_per_m_K": null}, "structure": {"cell": {"a": 4.56, "b": 4.562, "c": 9.878, "beta": 116.67}, "sites": [["Li", "4e", 0.3462, -0.0015, 0.3348], ["Cr", "2a", 0, 0, 0], ["F", "4e", 0.0428, 0.6919, 0.349], ["F", "4e", 0.2799, 0.2185, 0.4988], ["F", "4e", 0.348, 0.6941, 0.655]], "relaxed_in": "r²SCAN+U (U = 1 eV on Cr)", "starting_structure": "a calculated one from the Materials Project"}, "ground_state": {"method": "r²SCAN+U", "program": "dft", "energy_above_hull_meV_per_atom": 0, "magnetic_order": "ferromagnetic", "kind_of_order_is_decided_in_this_method": false}, "notes_on_the_results": {"notes": ["The conductivity isn't settled, since at 600 K the calculated widths of its phonons are on average 15.5% of their frequencies, counting none as over 100%, and we trust this perturbation theory only up to 8%. Without four-phonon scattering, whose calculated rates are unsure once they are so high, the mean width would be 10.0%. The fitted force constants give no imaginary phonon.", "The solution itself came to 1.69 W/(m K), as a mean over directions. That and the figures below may be far off, and count as no values. In our tests, crystals that were too anharmonic mostly came out at 0.4 to 0.9 times their measured conductivities, but CuI at 4 times. The force constants were fitted to the forces in 78 randomly displaced supercells, with Born charges found by perturbation theory with PBEsol+U, on the crystal as relaxed in that, with a U of 2.8 eV on Cr.", "By direction, the solution came to 1.74 W/(m K) along a, 1.74 along b and 1.59 along c.", "The heat capacity is 3.82 MJ/(m³ K). In displacements as large as classical thermal motion's, the cubic forces are 28% of the harmonic ones. The strongest bonds set that figure, which says little of a loosely held atom. Over all the modes, most of which carry little heat, the phonons' widths are on average 15.5% of their frequencies, and would be 10.0% without four-phonon scattering. Four-phonon collisions make 20% of the scattering of those that carry the heat.", "Half of the heat is carried by phonons below 79 cm⁻¹, and nine tenths below 319, in a spectrum that reaches 714. Half is carried by free paths of over 2.7 nm, in modes that hold 1.5% of the heat capacity. Half is carried by phonons that are faster than 2.8 km/s, and half by those that live longer than 0.96 ps. These medians follow whichever modes still carry the heat, so more scattering can raise them.", "By frequency, in steps of 100 cm⁻¹ from zero, the shares of the heat are 64, 20, 4, 2, 2 and 3%, with 5% above 600. By branch, counted from the lowest at each wavevector, the first 6 carry 29, 17, 15, 5, 4 and 4%, and the other 48 together 26%.", "These are the 8 modes with the largest shares of the heat on this mesh of 405 wavevectors, each with its number of equivalent wavevectors, its frequency, speed and lifetime, and their joint share: branch 1 at q = (1/9, 1/9, −1/5), ×4, 30 cm⁻¹, 2.8 km/s, 7.7 ps, 2.1%; branch 3 at q = (0, 1/9, 0), ×2, 42 cm⁻¹, 5.0 km/s, 3.6 ps, 1.9%; branch 1 at q = (1/9, 1/9, 0), ×4, 32 cm⁻¹, 2.8 km/s, 6.6 ps, 1.9%; branch 2 at q = (0, 0, 1/5), ×2, 25 cm⁻¹, 3.2 km/s, 9.6 ps, 1.9%; branch 1 at q = (0, 0, 1/5), ×2, 22 cm⁻¹, 2.9 km/s, 11 ps, 1.8%; branch 3 at q = (1/9, 0, −1/5), ×2, 46 cm⁻¹, 5.0 km/s, 3.3 ps, 1.8%; branch 1 at q = (0, 1/9, 0), ×2, 27 cm⁻¹, 3.2 km/s, 7.2 ps, 1.6%; branch 3 at q = (0, 0, 1/5), ×2, 42 cm⁻¹, 5.5 km/s, 2.7 ps, 1.6%. The modes nearest Γ also stand for the longer waves that the mesh misses, so their shares, and those of the lowest frequencies, depend on the mesh. The four-phonon rates are sampled at random, so the lifetime and share of a mode that is scattered mostly that way can be far off.", "It would be 16% higher without four-phonon scattering, the same with one isotope of each element, and the same by relaxation times, which treat every collision as resisting the flow. Tunnelling between modes gives 43% of it, or 0.73 W/(m K), which is left out of the shares of the heat above. Our own correction for the longest sound waves, which phono3py's mesh samples poorly, gives 7% of the conductivity. In grains of 100 nm, whose walls scatter every phonon, it is 1.63 W/(m K), or 96% as much. That includes 0.73 W/(m K) of tunnelling, which was calculated again with the walls' scattering added to the modes' widths. Of the heat in those grains, tunnelling aside, half is carried below 82 cm⁻¹ and nine tenths below 336, and the lowest three branches carry 59%. With tunnelling, the conductivity within such a grain is 1.69 W/(m K) along a, 1.68 along b and 1.52 along c. Tunnelling isn't calculated again for the mean values without four-phonon scattering and with one isotope of each element, but is held at 0.73 W/(m K).", "By the fitted force constants, the lowest optical mode at Γ is 66 cm⁻¹, with 100% of its kinetic energy on F (43% on F2 and 29% on F3); and the lowest mode of the waves that double the cell, at q = (0, 0, 1/2), is 55 cm⁻¹, moving the atoms mostly along a, with 63% of its kinetic energy on F (22% on F2 and 20% on F3) and 31% on Cr. A mode can be low because its atoms are heavy, so these shares needn't show which atom is held most loosely.", "At 600 K its phonons are strongly damped. Heat then also shifts their frequencies, which is left out, and can change the value by a third or more.", "A separate calculation of its harmonic spectrum, by frozen waves, found no imaginary mode at its own wavevectors.", "The remaining notes are on the crystal's structure and ground state.", "The magnetic order is undecided, since the lowest states are too close to rank with confidence."]}, "run_times": {"this_property": ["Drawing of randomly displaced supercells: 2 s on 4 vCPUs (AMD EPYC).", "r²SCAN+U single point, 82 runs (spin-polarised): from 22 s (54 atoms, 12 k-points) to 3.2 min (90 atoms, 3×3×3 k-mesh) on 16 vCPUs, summing to 76 min.", "PBEsol+U single point, 4 runs (18 atoms, spin-polarised): from 10 s (36 k-points, light settings) to 12 s (48 k-points) on 4 vCPUs (AMD EPYC), summing to 45 s.", "PBEsol+U single point (18 atoms, 256 k-points, spin-polarised): 15 s on 16 vCPUs (AMD EPYC).", "PBEsol+U search for the lowest filling of the orbitals, 2 runs (18 atoms, 18 k-points, spin-polarised, light settings): 7 to 77 s each on 4 vCPUs (AMD EPYC).", "PBEsol+U relaxation, 2 runs (18 atoms, spin-polarised): 16 s (192 k-points, 2 steps) and 23 s (100 k-points, 10 steps) on 16 vCPUs (AMD EPYC).", "PBEsol+U single point with band energies, 2 runs (18 atoms, 192 k-points, spin-polarised): 14 s (bands at 21 k-points) and 18 s (bands at 196 k-points) on 16 vCPUs (AMD EPYC).", "PBEsol+U DFPT permittivity and Born charges with their ground state (18 atoms, 140 k-points, further k-points of its own for the field's response, spin-polarised): 72 s on 16 vCPUs (AMD EPYC).", "phono3py and FourPhonon, phonon Boltzmann transport with three-phonon scattering and randomly sampled four-phonon processes, after a fit of force constants to given forces (18 atoms, 405 three-phonon q-points): 4.0 min on 16 vCPUs (AMD EPYC).", "Together these used 22 vCPU-hours."]}}